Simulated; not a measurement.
{"material": "amorphous Ge₁₃Te₈₇", "nominal_atomic_percent": {"Ge": 13.0, "Te": 87.0}, "how_its_cells_were_made": "A learned potential (a NEP) cooled 6 melts of about 100 atoms (starting temperature 1200 K) at 0.7 K/ps, under 0.3 GPa, and another, PET-MAD, annealed them. VASP, in r²SCAN+rVV10 without spin, then relaxed each glass's atoms and volume at 0 K. The melts were cooled under a load, which was chosen to bring six trial glasses near their measured densities. So fast a quench leaves more disorder than a real glass has, and the composition may really crystallise or unmix.", "cell": "Number 1 of 6. One cell's values scatter about the glass's.", "atoms_in_the_cell": {"Ge": 13, "Te": 87}, "structure": {"method": "A learned potential's quench, last relaxed in r²SCAN+rVV10 by our DFT code.", "cubic_cell_side_angstrom": 15.309, "positions_angstrom": {"Ge": [[2.68, 3.75, 0.42], [11.3, 13.48, 9.52], [1.29, 15.01, 6.12], [11.35, 10.14, 10.98], [10.78, 11.09, 6.86], [3.42, 9.24, 1.87], [15.24, 9.15, 15.21], [5.97, 5.46, 1.54], [3.98, 12.65, 5.01], [12.14, 11.42, 0.48], [13.81, 0.79, 3.89], [8.88, 5.97, 4.01], [1.37, 8.67, 4.41]], "Te": [[14.59, 14.67, 10.83], [10.34, 9.57, 3.47], [3.98, 8.51, 4.87], [7.49, 3.33, 1.15], [1.1, 3.98, 10.11], [2.75, 14.71, 4.0], [5.82, 0.43, 1.3], [2.19, 13.77, 8.2], [2.35, 12.8, 12.09], [12.48, 9.22, 5.25], [12.83, 7.21, 9.29], [13.5, 2.81, 0.34], [12.03, 3.18, 6.47], [5.26, 6.22, 14.44], [9.39, 4.82, 12.98], [12.3, 0.54, 9.7], [9.23, 13.28, 7.93], [9.74, 1.81, 7.93], [0.32, 6.48, 3.42], [2.67, 10.41, 10.66], [4.24, 13.35, 0.9], [2.82, 0.14, 14.24], [10.59, 2.21, 12.81], [14.95, 8.15, 12.67], [9.66, 4.19, 9.67], [14.06, 14.45, 5.88], [4.04, 4.44, 2.99], [0.28, 2.72, 3.99], [8.03, 3.5, 4.22], [10.95, 1.76, 0.22], [0.05, 5.91, 6.45], [9.28, 13.99, 3.11], [8.19, 8.41, 12.67], [5.21, 8.99, 15.22], [10.32, 14.92, 5.83], [1.12, 2.25, 6.67], [11.44, 1.89, 3.95], [6.18, 3.33, 10.29], [12.93, 9.01, 1.12], [2.86, 5.25, 7.12], [2.4, 8.66, 12.75], [9.6, 11.09, 15.15], [5.0, 6.03, 10.76], [5.14, 11.56, 2.84], [7.62, 0.61, 10.07], [13.94, 10.25, 10.37], [15.19, 2.9, 12.35], [8.45, 15.31, 12.66], [3.92, 7.73, 7.6], [6.97, 8.81, 6.24], [7.23, 7.51, 10.18], [1.67, 1.35, 1.24], [7.42, 11.41, 10.33], [10.93, 8.2, 12.69], [6.77, 15.23, 3.81], [13.14, 11.98, 8.27], [10.28, 5.7, 0.14], [0.23, 8.65, 6.76], [12.16, 6.34, 5.81], [6.04, 13.31, 6.54], [13.03, 5.48, 14.84], [10.07, 9.33, 8.83], [0.8, 4.86, 14.12], [5.27, 11.52, 8.66], [2.49, 1.29, 9.62], [0.53, 11.04, 3.53], [12.41, 4.38, 9.39], [6.55, 12.92, 12.64], [11.39, 5.74, 3.21], [8.46, 13.53, 0.34], [8.39, 10.93, 4.95], [6.65, 3.38, 13.7], [7.38, 7.45, 2.48], [13.9, 12.06, 13.96], [2.37, 11.38, 6.69], [0.22, 6.77, 9.98], [10.62, 12.47, 11.85], [14.25, 14.66, 1.73], [14.0, 14.79, 13.52], [12.29, 12.83, 2.7], [5.64, 4.49, 5.31], [4.66, 2.33, 8.21], [8.96, 6.93, 6.46], [4.54, 14.34, 11.31], [1.47, 7.27, 0.89], [1.52, 11.11, 0.96], [3.82, 2.67, 13.5]]}}, "density": {"method": "The volume that VASP's r²SCAN+rVV10 gave after the learned potential's quench.", "known_error": "It was about 4% under the measured density in 32 chalcogenide glasses and films.", "g_per_cm3": 5.57}, "thermal_conductivity": {"method": "Calculated by the harmonic theory of Allen and Feldman, in r²SCAN+rVV10 without spin, by our plane-wave PAW DFT code. That relaxed the cell's atoms again at its volume, to 0.003 eV/Å, and found its force constants by perturbation theory, at 300 eV and Γ. They were interpolated to 4×4×4 wavevectors, with the long-ranged forces of the Born charges. A mode's diffusivity sums its couplings to the others by the heat flux, and we gave that sum's delta function a Gaussian's standard deviation of 0.26 meV, which is four spacings of the lower half of the modes. The modes have Bose–Einstein statistics, and the structure is frozen at every temperature. Anharmonicity, the long free paths of sound waves, any electrons' heat and a film's interfaces are left out.", "known_error": "It usually reads low, and it failed its check on changes. For about 35 chalcogenide glasses and films at room temperature, it gave a median of about 0.75 of the measured value, and 0.6 to 1.15 for eight in ten. Most bulk selenides read about 0.7, as did Ge₂Sb₂Te₅, the best-measured film, while one laboratory's films and two Te-rich glasses mostly read high. It followed the changes among bulk Ge–Ga–Se glasses, but among like tellurides it did worse than assuming none. Other temperatures are unchecked, and many such glasses soften or crystallise below 600 K.", "at_300_k_w_per_m_k": 0.129, "along_x_y_and_z_at_300_k_w_per_m_k": [0.123, 0.129, 0.134], "by_temperature_w_per_m_k": {"100 K": 0.122, "150 K": 0.126, "200 K": 0.127, "250 K": 0.128, "300 K": 0.129, "400 K": 0.129, "500 K": 0.129, "600 K": 0.129}}, "dielectric_response": {"method": "Perturbation theory in r²SCAN+rVV10 by our DFT code, on one shifted k-point, with the ions' part from the harmonic modes at Γ. One soft mode can dominate that part in a cell.", "known_error": "These weren't checked against measurements, and defect levels in a quenched cell's gap can inflate them. In 99 chalcogenide cells the electronic constant was a median 6% above that of a method in VASP, and the static one 9%. In this cell, the program warned that the k-points may be too few for this response.", "electronic_dielectric_constant": 21.8, "static_dielectric_constant": 49.6, "mean_born_charges_e": {"Ge": 2.23, "Te": -0.33}}, "run_times": ["r²SCAN+rVV10 relaxation, perturbation theory with a field and Allen–Feldman sums in our DFT code (100 atoms): 3,722 s on 16 vCPUs (AMD EPYC)."]}